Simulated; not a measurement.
{"formula": "CaLaSbTe", "space_group": "R3m", "property": "electric field gradients and quadrupole couplings", "method": {"name": "r²SCAN+rVV10", "program": "dft", "known_error": "In our tests on 74 crystals, 83 quadrupole couplings of various elements lay typically 10% from the measured ones, and within 25% four times in five, though small ones can be far off."}, "notes": ["The gradients are for atoms at rest. Vzz is the tensor's principal value of largest size. A coupling is the size of eQVzz/h, for the isotope's tabulated quadrupole moment Q (Stone, IAEA, INDC(NDS)-0833, 2021).", "Spin–orbit coupling is left out, which can move the gradients at and beside Sb and Te. In our tests it moved some heavy elements' by next to nothing, and Bi's in Bi₂Se₃ by over half.", "The remaining notes are on the crystal's structure and ground state.", "Without spin–orbit coupling, a narrow gap in r²SCAN+rVV10 of a compound of Sb, Te, Hg or Tl can be too wide as well as too narrow.", "With spin–orbit coupling a gap in r²SCAN+rVV10 is usually too narrow, so it needn't be nearer the real one than the gap without."], "values": {"sites": {"Ca": {"Vzz_1e21_V_per_m2": 0.119, "asymmetry": 0.0, "isotope": "43Ca", "quadrupole_coupling_size_MHz": 0.118, "highest_NQR_line_MHz": 0.025}, "La": {"Vzz_1e21_V_per_m2": 1.22, "asymmetry": 0.0, "isotope": "139La", "quadrupole_coupling_size_MHz": 6.07, "highest_NQR_line_MHz": 1.3}, "Sb": {"Vzz_1e21_V_per_m2": 2.57, "asymmetry": 0.0, "Vzz_axis": "along c", "isotope": "121Sb", "quadrupole_coupling_size_MHz": 33.8, "highest_NQR_line_MHz": 10.1}, "Te": {"Vzz_1e21_V_per_m2": -2.43, "asymmetry": 0.0}}}, "structure": {"cell": {"a": 4.59, "c": 22.221}, "sites": [["Ca", "3a", 0, 0, 0], ["La", "3a", 0, 0, 0.4921], ["Sb", "3a", 0, 0, 0.7462], ["Te", "3a", 0, 0, 0.2485]], "relaxed_in": "r²SCAN+rVV10", "starting_structure": "a calculated one from the Alexandria database"}, "ground_state": {"method": "r²SCAN+rVV10", "program": "dft", "energy_above_hull_meV_per_atom": 62, "magnetic_order": "none"}, "notes_on_the_results": {"notes": ["By Löwdin's projections, Sb's p orbital along the axis of Vzz holds 1.37 electrons, and the two across it 1.36 each on average. These counts move charge from anions to cations, so they compare only between sites with like neighbours, and to about 0.03 electron. In our tests an imbalance of under 0.2 electron followed the gradient poorly."]}, "run_times": {"this_property": ["r²SCAN+rVV10 single point with electric field gradients (4 atoms, 256 k-points): 13 s on 4 vCPUs (AMD EPYC).", "r²SCAN+rVV10 single point (4 atoms, 256 k-points): 15 s on 4 vCPUs (AMD EPYC).", "Together these used 1.9 vCPU-minutes."]}}